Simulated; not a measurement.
{"formula": "C17H9ClO3", "space_group": "P-1", "property": "effective masses", "method": {"name": "r²SCAN+rVV10 without spin–orbit coupling or phonons, as the bare bands' conductivity masses, averaged over each edge's carriers at 300 K", "program": "The DFT code and BoltzTraP2 26.3.1"}, "notes": ["A carrier's mass is the harmonic mean over directions.", "The distance to the next band is the least at one k-point, among the states within 0.1 eV of the edge.", "Values are capped at 50 mₑ. A heavier mass is only rough, and the interpolation's noise can make it far too light.", "Coordinates of k are in the reciprocal axes of the conventional cell.", "The remaining notes are on the crystal's structure and ground state.", "In a crystal of molecules, the gap in r²SCAN+rVV10 was typically 35 to 45% narrower than by G₀W₀ in our tests."], "caution": "Some of these results are doubtful; see the notes after them.", "values": {"electron_mass_mₑ": 6.8, "electron_masses_by_direction_mₑ": {"at 17° from b": 3.2, "at 5° from a": 8.4, "normal to the ab plane": "over 50"}, "electron_density_of_states_mass_mₑ": 6.7, "effective_density_of_conduction_states_at_300_K_per_cm3": 4.4e+20, "conduction_bottom_at": "zone-boundary point k = (0.5, 0.5, 0.5)", "distance_to_the_next_conduction_band_eV": 0.05, "hole_mass_mₑ": 8.6, "hole_masses_by_direction_mₑ": {"along [1−10]": 2.9, "across that direction": "over 50"}, "hole_density_of_states_mass_mₑ": 12, "effective_density_of_valence_states_at_300_K_per_cm3": 1e+21, "valence_top_at": "zone-boundary point k = (0.5, 0, 0.5)", "distance_to_the_next_valence_band_eV": 0.02}, "structure": {"cell": {"a": 8.178, "b": 8.544, "c": 10.671, "alpha": 68.53, "beta": 78.45, "gamma": 68.15}, "sites": [["C", "2i", 0.0251, 0.0719, 0.2507], ["C", "2i", 0.0737, 0.1997, 0.5385], ["C", "2i", 0.0952, 0.8088, 0.4494], ["C", "2i", 0.143, 0.944, 0.3449], ["C", "2i", 0.1416, 0.9401, 0.7358], ["C", "2i", 0.1791, 0.7219, 0.0686], ["C", "2i", 0.1923, 0.0732, 0.6328], ["C", "2i", 0.2113, 0.5604, 0.0573], ["C", "2i", 0.2366, 0.8578, 0.9613], ["C", "2i", 0.2957, 0.8253, 0.8225], ["C", "2i", 0.302, 0.5098, 0.9401], ["C", "2i", 0.3439, 0.3355, 0.9397], ["C", "2i", 0.352, 0.6349, 0.8258], ["C", "2i", 0.3757, 0.0476, 0.6462], ["C", "2i", 0.4322, 0.2872, 0.8274], ["C", "2i", 0.4401, 0.5866, 0.7134], ["C", "2i", 0.4796, 0.4129, 0.7143], ["H", "2i", 0.0635, 0.1755, 0.1691], ["H", "2i", 0.1174, 0.7529, 0.1603], ["H", "2i", 0.1721, 0.459, 0.1411], ["H", "2i", 0.188, 0.7117, 0.523], ["H", "2i", 0.2749, 0.9488, 0.3396], ["H", "2i", 0.3074, 0.2373, 0.028], ["H", "2i", 0.4631, 0.1518, 0.8293], ["H", "2i", 0.4788, 0.6833, 0.6252], ["H", "2i", 0.4531, 0.6241, 0.374], ["O", "2i", 0.2321, 0.9969, 0.971], ["O", "2i", 0.433, 0.9012, 0.7561], ["O", "2i", 0.4719, 0.1308, 0.5793], ["Cl", "2i", 0.1363, 0.3615, 0.4065]], "relaxed_in": "r²SCAN+rVV10", "starting_structure": "a measured one from the Crystallography Open Database"}, "ground_state": {"method": "r²SCAN+rVV10", "program": "dft", "energy_above_hull_meV_per_atom": 265, "magnetic_order": "none"}, "notes_on_the_results": {"notes": ["Electrons, whose edge lies at the zone-boundary point k = (0.5, 0.5, 0.5): 3.16 mₑ at 17° from b, 8.45 at 5° from a and 120 normal to the ab plane, with a harmonic mean of 6.78. Their density-of-states mass, with all bands and valleys, is 6.70 mₑ. At the edge's own wavevector, the next band lies 0.33 eV higher. Among the states within 0.1 eV of the edge, that vertical distance falls to about 0.05 eV.", "Holes, whose edge lies at the zone-boundary point k = (0.5, 0, 0.5): 2.93 mₑ along [1−10] and over 210 across that direction, with a harmonic mean of 8.58. Their density-of-states mass, with all bands and valleys, is 11.8 mₑ. At the edge's own wavevector, the next band lies 0.29 eV lower. Among the states within 0.1 eV of the edge, that vertical distance falls to about 0.02 eV.", "HSE06 puts the valence top at zone-boundary point k = (0.5, 0, 0), so the holes' masses may differ from these."], "on_the_method": {"known_error": "We have no test on crystals of molecules or on bands as narrow as its electrons' and holes', whose masses depend strongly on the functional, and whose real carriers often hop as small polarons."}}, "run_times": {"this_property": ["r²SCAN+rVV10 single point with band energies, 5 runs (60 atoms, 18 k-points): from 7 s (bands at 7 k-points) to 2.0 min (bands at 320 k-points) on 16 vCPUs, summing to 3.7 min.", "BoltzTraP2, band interpolation and Boltzmann transport (60 atoms, 6 bands, 308 irreducible k-points): 5 s on 4 vCPUs (Intel Xeon).", "Together these used 59 vCPU-minutes."]}}